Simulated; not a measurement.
{"formula": "Mn3Co", "space_group": "Immm", "property": "relaxed structure and formation energy", "method": {"name": "r²SCAN", "program": "dft", "known_error": "On magnetic metals in our tests, it missed measured formation enthalpies by 0.08 eV per atom and volumes by 2% on average. Its competing phases and elements may have used any of our builds. Put on one zero, their energies agreed within 0.13 meV per atom in nine of ten, but about one magnetic run in fifty ended in another state."}, "notes": ["A learned potential took the relaxation's first steps, and DFT finished it. No distortion of lower symmetry was looked for, except any that an order of spins or orbitals brings, so the crystal may be unstable against one.", "The hull is built from a list of measured and predicted phases of these elements, in the same method. Most of those were relaxed by a learned potential and then loosely by DFT, which in a few left the potential's cell as it was.", "In our tests the cohesive energies of 22 transition metals missed by 0.4 eV per atom on average, and a compound carries its elements' errors in proportion.", "The states at the Fermi level are averaged over about 0.1 eV.", "A label such as Mn1 counts that element's sites, in the structure's order.", "The formation energy is relative to antiferromagnetic δ-Mn (lower in r²SCAN than its usual form) and ferromagnetic fcc Co (lower in r²SCAN than its usual form).", "r²SCAN puts the magnetic metals Cr, Fe and Co too low in energy beside many of their compounds, so one that has been made can seem unstable, most of all where that element is among its competing phases. In our tests, the formation energies of CoSb, Co₂P, Zr₂Co, HfCo₂, FeGe, FeSi and Cr₃Si lay about 0.1 to 0.2 eV per atom above measured ones, but those of Pt's alloys with Cr or Fe (CrPt₃, FePt, FePt₃ and Fe₃Pt) lay about as far below.", "r²SCAN can give a metal moments that are too large, or that the real one lacks, and can choose the wrong order.", "r²SCAN's large moments on Mn made several metals' volumes over 5% too large in our tests."], "caution": "Some of these results are doubtful; see the notes after them.", "values": {"formation_energy_eV_per_atom": -0.124, "energy_above_hull_meV_per_atom": 46, "cohesive_energy_eV_per_atom": 3.73, "band_gap_eV": 0.0, "states_at_fermi_level_per_eV_per_atom": 0.49, "unenhanced_sommerfeld_coefficient_mJ_per_K2_per_mol_of_atoms": 1.15, "density_g_per_cm3": 7.18, "volume_Å3_per_atom": 12.93, "magnetic_order": "antiferromagnetic", "kind_of_order_is_decided_in_this_method": false, "net_moment_μB_per_formula_unit": 0.0, "dimensions_of_bonding": 3, "is_polar": false, "nearest_neighbours_Å": {"Mn–Co": 2.53, "Mn–Mn": 2.57}, "neighbours": {"Mn1": "8 Mn (4 at 2.57 and 4 at 2.87 Å) and 4 Co at 2.58 Å", "Mn2": "4 Co (2 at 2.53 and 2 at 2.91 Å) and 8 Mn (2 at 2.57, 4 at 2.58 and 2 at 2.87 Å)", "Co": "12 Mn (4 at 2.53, 4 at 2.58 and 4 at 2.91 Å)"}, "shortest_distances_of_other_pairs_Å": {"Co–Co": 3.1}, "lowest_mixture_of_other_formulas": [{"formula": "Mn2Co", "space_group": "I4/mmm", "share_of_atoms": 0.75, "formation_energy_eV_per_atom": -0.227, "structure_is_from": "our own calculations"}, {"formula": "Mn", "share_of_atoms": 0.25}], "energy_above_that_mixture_meV_per_atom": 46}, "structure": {"cell": {"a": 3.097, "b": 4.117, "c": 8.113}, "sites": [["Mn", "2a", 0, 0, 0], ["Mn", "4j", 0.5, 0, 0.2535], ["Co", "2c", 0.5, 0.5, 0]], "relaxed_in": "r²SCAN", "before_relaxation": {"source": "a calculated one from the Open Quantum Materials Database", "space_group": "Fm-3m", "cell": {"a": 5.692}, "sites": [["Mn", "4a", 0, 0, 0], ["Mn", "8c", 0.25, 0.25, 0.25], ["Co", "4b", 0.5, 0.5, 0.5]]}}, "notes_on_the_results": {"notes": ["The crystal's relaxation began in space group Fm-3m with 4 atoms in the primitive cell, and didn't keep that symmetry.", "Another structure of this formula, one from the Materials Project in space group Cmcm, lies 18 meV per atom above the crystal.", "The magnetic order is undecided, since the runs disagree on how the lowest states rank.", "Against the structure on which the magnetic orders were first compared, the lowest one's relaxation strains the crystal by up to 36.3%."]}, "run_times": {"relaxation_and_ground_state": ["The learned potential PET-OMat, first guess at the structure, which DFT may not use (4 atoms): 11 s on 4 vCPUs (Intel Xeon).", "r²SCAN single point, 32 runs (spin-polarised): from 5 s (4 atoms, 6×6×6 k-mesh) to 48 s (8 atoms, 512 k-points, light settings) on 4 vCPUs (Intel Xeon), summing to 9.8 min.", "r²SCAN single point, 2 runs (8 atoms, spin-polarised): 6 s (864 k-points) and 15 s (768 k-points) on 16 vCPUs.", "r²SCAN relaxation, 4 runs (4 atoms, 9×9×9 k-mesh, spin-polarised): from 8 s (2 steps) to 19 s (7 steps) on 4 vCPUs (Intel Xeon), summing to 55 s.", "r²SCAN relaxation, 6 runs (spin-polarised): from 11 s to 36 s (both of those: 4 atoms, 16×16×16 k-mesh, 5 steps) on 16 vCPUs (Intel Xeon), summing to 2.4 min.", "r²SCAN single point with band energies (8 atoms, 864 k-points, bands at 366 k-points, spin-polarised): 12 s on 16 vCPUs (AMD EPYC).", "Together these used 91 vCPU-minutes."]}}